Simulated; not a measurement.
{"material": "amorphous Al₅₀Si₂₀Hf₁₈La₁₂ oxide", "nominal_atomic_percent": {"Al": 18.59, "Hf": 6.69, "La": 4.46, "O": 62.83, "Si": 7.43}, "how_its_cells_were_made": "The learned potential PET-MAD-S 1.6 cooled 6 melts of about 100 atoms (starting temperature 3200 to 4300 K) at 70 to 94 K/ps, with its pressure corrected to DFT's, to 45% of their starting temperature, and then to 300 K in a few ps. VASP, in r²SCAN+rVV10 without spin, then relaxed each glass's atoms and volume at 0 K. Springs kept the hot anions from pairing. So fast a quench leaves more disorder than a real glass has, and the composition may really crystallise or unmix.", "cell": "Number 6 of 6. One cell's values scatter about the glass's.", "atoms_in_the_cell": {"Al": 19, "Hf": 7, "La": 5, "O": 64, "Si": 7}, "structure": {"method": "A learned potential's quench, last relaxed in r²SCAN+rVV10 by our DFT code.", "cubic_cell_side_angstrom": 10.817, "positions_angstrom": {"Al": [[0.31, 2.27, 4.22], [6.89, 0.01, 7.59], [4.25, 7.5, 5.0], [9.38, 0.52, 7.91], [2.88, 7.36, 7.88], [8.99, 3.53, 2.51], [4.79, 3.9, 10.79], [10.67, 5.05, 4.23], [9.57, 8.23, 0.58], [1.08, 1.19, 9.05], [9.62, 7.18, 6.91], [7.13, 8.54, 5.58], [7.39, 10.24, 10.51], [4.2, 3.53, 2.99], [4.87, 4.78, 6.62], [6.53, 5.0, 1.74], [0.99, 6.55, 10.71], [2.0, 10.52, 0.08], [2.32, 6.11, 2.95]], "Hf": [[10.54, 3.77, 7.31], [4.31, 1.6, 7.99], [7.1, 5.45, 4.58], [10.11, 7.9, 3.98], [4.91, 10.68, 4.03], [7.69, 2.23, 5.45], [7.05, 3.51, 8.35]], "La": [[1.67, 3.43, 1.11], [8.3, 10.81, 2.88], [5.17, 7.81, 1.69], [1.62, 9.86, 6.11], [6.93, 7.11, 8.68]], "O": [[2.01, 6.13, 1.23], [8.14, 4.98, 9.42], [5.69, 4.37, 3.2], [5.2, 10.66, 8.59], [5.47, 8.81, 4.85], [1.69, 1.72, 5.33], [8.32, 0.54, 6.54], [6.3, 1.71, 7.25], [5.88, 5.16, 8.07], [1.59, 9.87, 1.58], [7.83, 6.97, 6.26], [9.2, 5.99, 4.34], [0.91, 6.39, 3.92], [1.46, 3.74, 8.33], [5.21, 6.11, 5.47], [6.11, 8.99, 10.29], [8.04, 3.73, 3.95], [5.7, 9.93, 2.44], [0.19, 8.08, 10.35], [3.54, 9.77, 10.51], [1.83, 1.48, 10.64], [6.4, 3.93, 5.91], [10.54, 5.27, 10.73], [3.22, 4.31, 10.05], [8.39, 4.82, 1.37], [5.42, 5.62, 0.49], [8.61, 3.22, 7.05], [8.65, 9.68, 0.73], [4.05, 2.05, 3.96], [10.44, 1.87, 8.37], [1.59, 8.56, 8.15], [3.84, 3.12, 6.47], [0.17, 3.75, 5.38], [10.72, 8.02, 5.88], [10.68, 3.77, 2.92], [8.06, 10.69, 8.97], [10.19, 7.71, 2.05], [9.55, 8.13, 8.4], [8.65, 2.13, 1.53], [2.87, 10.33, 3.81], [0.61, 10.37, 9.78], [6.74, 0.75, 0.59], [8.3, 8.89, 4.31], [3.09, 7.95, 6.2], [1.9, 6.32, 9.19], [4.37, 7.99, 8.7], [6.4, 3.38, 0.8], [9.45, 1.64, 4.34], [3.92, 3.1, 1.33], [0.31, 9.82, 3.88], [3.37, 5.53, 7.49], [7.97, 2.42, 9.75], [3.62, 7.22, 3.38], [4.03, 0.61, 6.01], [2.47, 0.88, 8.06], [1.05, 1.35, 2.83], [6.77, 6.52, 2.82], [6.77, 9.15, 7.15], [8.41, 7.03, 10.79], [5.19, 2.88, 9.29], [10.63, 10.19, 7.58], [2.71, 4.41, 3.27], [6.62, 0.9, 4.34], [10.18, 5.62, 7.38]], "Si": [[7.43, 2.19, 0.42], [4.69, 9.38, 9.48], [2.52, 4.87, 8.74], [0.15, 9.0, 8.81], [1.46, 10.58, 2.99], [8.93, 5.47, 10.75], [3.29, 1.96, 5.4]]}}, "density": {"method": "The volume that VASP's r²SCAN+rVV10 gave after the learned potential's quench.", "known_error": "It was 4% from the measured density (root mean square) in 45 oxide glasses and dense films.", "g_per_cm3": 4.82}, "thermal_conductivity": {"method": "Calculated by the harmonic theory of Allen and Feldman, in r²SCAN+rVV10 without spin, by our plane-wave PAW DFT code. That relaxed the cell's atoms again at its volume, to 0.003 eV/Å, and found its force constants by perturbation theory, at 500 eV and Γ. They were interpolated to 4×4×4 wavevectors, with the long-ranged forces of the Born charges. A mode's diffusivity sums its couplings to the others by the heat flux, and we gave that sum's delta function a Gaussian's standard deviation of 1.3 meV, which is four spacings of the lower half of the modes. The modes have Bose–Einstein statistics, and the structure is frozen at every temperature. Anharmonicity, the long free paths of sound waves, any electrons' heat and a film's interfaces are left out.", "known_error": "It usually reads low, and it failed its check on films. For about 55 bulk oxide glasses at room temperature, it gave a median 0.8 of the measured value, and 0.65 to 1.1 for eight in ten. About a quarter of those were measured as diffusivities, which we multiplied by our own heat capacities. For 19 oxide and nitride films the median was 0.8 too, but that range was 0.5 to 1.6, and it predicted the changes between one laboratory's films no better than assuming none. In–Zn and In–Ga–Zn oxides read 0.45 to 0.75, and no oxide of Hf or Zr could be checked. Other temperatures are nearly unchecked, and the cold values can be much lower still, as Si₃N₄'s was at 100 K.", "at_300_k_w_per_m_k": 0.838, "along_x_y_and_z_at_300_k_w_per_m_k": [0.858, 0.835, 0.821], "by_temperature_w_per_m_k": {"100 K": 0.376, "150 K": 0.546, "200 K": 0.674, "250 K": 0.769, "300 K": 0.838, "400 K": 0.928, "500 K": 0.98, "600 K": 1.01}}, "dielectric_response": {"method": "Perturbation theory in r²SCAN+rVV10 by our DFT code, on a shifted 2×2×2 mesh, with the ions' part from the harmonic modes at Γ. One soft mode can dominate that part in a cell.", "known_error": "These weren't themselves checked against measurements. In 356 oxide cells both constants were a median 2% above those of a method in VASP, whose static constant erred by about 25% against measured oxides. That one was 1.6 to 1.8 times too high for five of nine films with much La or Zr, and only 0.4 to 0.6 of the four highest measured constants, those of Nb₂O₅, SrTa₂O₆, LaLuO₃ and a bismuth borate.", "electronic_dielectric_constant": 3.18, "static_dielectric_constant": 11.2, "mean_born_charges_e": {"Al": 2.8, "Hf": 4.62, "La": 4.01, "O": -2.01, "Si": 3.29}}, "run_times": ["r²SCAN+rVV10 relaxation, perturbation theory with a field and Allen–Feldman sums in our DFT code (102 atoms): 476 s on 16 vCPUs (AMD EPYC)."]}